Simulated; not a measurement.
{"material": "amorphous SiO₂/largely crystalline HfO₂ with an oxide layer of 75% Po and 25% Ra", "family": "dipole layers between amorphous silica and largely crystalline hafnia", "design": {"dopant": "Ra", "codopant": "Po", "share": 75}, "added_cations_1e14_per_cm2": {"Po": 5.44, "Ra": 1.81}, "method": "Learned potentials made this structure. NEP89 quenched the two films, and PET-MAD relaxed them, and then, with every mass set to 25 u, melted the middle of the stack at 5000 K, held it at 3200 K for 4.5 ps, cooled it to 1400 K in 9 ps and then to 100 K, and relaxed it. r²SCAN at 500 eV (PAW, Γ point, dipole correction) then relaxed it for up to 12 steps, towards 0.12 eV/Å. Atoms tagged 0 stayed where the potentials put them, and those tagged 2 moved as one body. The undoped stacks' and crystalline oxides' values were calculated beforehand in the DFT code, with the same PAW files. A threshold shift is the vacuum step of a blank, which is the same stack with a layer of HfO₂, less this stack's.", "check_against_measurements": "This method missed its check: for six elements, differences between mean shifts were 0.32 V off, where 0.25 was allowed and predicting no change gives 0.44. That supports a large change's direction, and not its size. The other quantities are unchecked. No measured shift was compared for Po. No measured shift was compared for Ra.", "limits": "There is no silicon channel, gate metal or fixed charge, and the layer was put at the interface by hand. The potentials have no explicit long-range electrostatics. PET-MAD's energies favour large dipoles more than r²SCAN's do, so it probably exaggerates differences between layers. The slab's free faces can set its gap. The melt's height is fixed by an assumed volume for each oxide, which the added thickness mostly repeats.", "note": "This is one small glass. Its step scatters from glass to glass by 0.6 to 1.2 V, depending on the layer, so only the mean of many is a prediction. A state's shares are as the DFT code divides it among the atoms, and another division would give other shares.", "zero_of_the_shifts": "The blank only adds HfO₂ to HfO₂, which should shift nothing, yet its vacuum step lies 0.26 ± 0.05 V from that of the stack with no layer, for an unknown cause. So the zero of these shifts is unsure by about that much, and those from the blank were mostly more negative than the measured ones.", "threshold_shift_of_all_cells_V": {"mean": -1.266, "standard_error": 0.074, "cells": 126, "mean_from_the_stack_with_no_layer": -0.997}, "r2SCAN": {"vacuum_step_hafnia_less_silica_eV": -1.203, "slab_gap_eV": 3.551, "highest_filled_state_shares": {"O": 0.87, "Si": 0.01, "Hf": 0.02, "Po": 0.11, "Ra": 0.0}, "lowest_empty_state_shares": {"O": 0.46, "Si": 0.01, "Hf": 0.1, "Po": 0.43, "Ra": 0.0}, "threshold_shift_V": 0.469, "largest_force_left_eV_per_angstrom": 0.48, "dopants": {"Po": {"effective_coordination_number": 3.74, "oxygen_bond_angstrom": 2.078, "share_of_its_oxygens_on_Si": 0.35, "share_of_its_oxygens_on_Hf": 0.55}, "Ra": {"effective_coordination_number": 7.48, "oxygen_bond_angstrom": 2.887, "share_of_its_oxygens_on_Si": 0.0, "share_of_its_oxygens_on_Hf": 0.94}}, "Si_O_Si_bridges": 43, "oxygens_on_one_Si": 10, "O_O_bonds": 0}, "structure_from_the_learned_potentials": {"cell_angstrom": [10.5, 10.5, 30.0], "elements": "O O Si O O O O O O O Si O O O Si Si O O Si Si O O Si Si O O Si O Si Si O Si Si Si Si Si O Si Si O Si O Si O O O O O Si O O O O O O Si O O O O O O O Si O O Si O O O O O O Hf Hf Hf O O O Hf O O O O O Hf O O O Hf Hf Hf O O O Hf O O O O O Hf O O O O O O O Hf O O O O Hf O Hf O O Hf Hf O O O Hf O O O O O Hf O Hf Hf Hf Hf O Hf O O O Hf O Hf O O O O O O Po O O O O O Ra O O Po Po Po Ra O Po Po", "tags": "1010001011010010111101101000001110001111111110101111000010000010000101112211222121112211111212222121121221212212111112122111222222211112111222211111111111111111111111", "positions_angstrom": [[8.597, 8.705, 10.222], [10.096, 2.97, 6.214], [1.23, 10.181, 11.351], [10.276, 7.886, 8.337], [8.275, 9.634, 7.694], [0.673, 5.413, 7.456], [6.516, 6.614, 10.869], [6.567, 9.819, 5.549], [1.11, 6.199, 9.893], [3.882, 10.266, 17.877], [7.968, 6.648, 6.563], [3.847, 0.832, 13.596], [10.433, 0.871, 7.759], [6.603, 4.826, 8.555], [7.598, 8.136, 14.083], [10.237, 1.318, 6.204], [4.71, 3.276, 13.337], [1.089, 1.175, 11.916], [0.142, 2.495, 11.927], [5.656, 7.0, 12.243], [8.426, 7.992, 5.707], [3.641, 1.988, 11.245], [5.887, 4.24, 12.768], [3.906, 7.888, 8.113], [6.278, 8.192, 13.148], [9.047, 0.356, 5.58], [1.273, 0.52, 8.59], [5.052, 3.951, 6.733], [8.095, 9.594, 6.081], [8.754, 8.41, 8.646], [8.262, 4.629, 10.509], [3.995, 8.953, 11.07], [3.175, 2.668, 9.867], [2.573, 0.771, 6.05], [4.541, 2.48, 7.184], [5.128, 10.182, 6.214], [2.625, 9.516, 11.692], [4.551, 1.841, 12.578], [9.03, 9.021, 11.766], [8.756, 7.94, 12.926], [6.748, 5.123, 10.192], [5.156, 10.007, 11.311], [1.742, 5.064, 10.884], [2.883, 4.252, 10.044], [0.753, 3.875, 11.383], [2.347, 10.496, 7.485], [8.226, 10.4, 12.087], [4.578, 6.407, 7.964], [8.676, 3.201, 9.84], [9.433, 2.211, 10.89], [5.776, 4.199, 11.118], [7.394, 2.297, 9.448], [7.896, 7.128, 8.132], [5.435, 1.147, 6.896], [3.135, 2.264, 6.388], [9.962, 4.317, 7.176], [10.421, 3.478, 16.271], [4.354, 2.448, 8.791], [2.32, 7.533, 7.874], [6.473, 6.124, 6.206], [8.878, 5.3, 6.453], [1.109, 0.936, 5.369], [3.932, 8.654, 9.5], [0.96, 6.769, 8.35], [9.624, 3.639, 8.623], [4.681, 8.892, 7.099], [5.628, 5.337, 7.357], [1.87, 1.875, 9.288], [3.78, 10.468, 5.29], [0.108, 9.237, 12.02], [5.457, 5.737, 13.205], [0.937, 10.008, 9.767], [5.758, 5.634, 22.699], [7.013, 2.132, 24.281], [8.716, 2.48, 17.183], [3.896, 8.32, 19.34], [8.481, 5.636, 22.886], [5.758, 2.132, 22.698], [5.721, 0.383, 24.655], [2.664, 5.621, 20.644], [5.719, 7.389, 24.655], [0.076, 9.128, 18.567], [2.619, 8.067, 17.718], [4.13, 2.071, 16.274], [0.466, 3.884, 24.647], [9.597, 7.384, 23.174], [9.656, 2.472, 18.981], [10.099, 8.832, 15.794], [5.757, 9.011, 19.545], [6.95, 5.946, 16.771], [1.857, 10.136, 17.837], [7.015, 9.131, 24.281], [2.458, 9.563, 19.997], [3.233, 2.135, 22.895], [5.761, 9.129, 22.697], [9.595, 3.884, 23.173], [0.467, 0.384, 24.648], [7.068, 6.912, 20.801], [8.483, 9.133, 22.887], [1.678, 1.353, 18.876], [6.51, 5.289, 18.575], [4.345, 7.387, 23.185], [2.719, 4.334, 17.312], [8.162, 7.382, 24.704], [2.907, 3.884, 24.707], [4.215, 7.222, 21.125], [5.719, 3.886, 24.656], [5.071, 6.426, 16.417], [8.16, 3.884, 24.699], [1.758, 9.133, 24.28], [2.059, 0.238, 15.9], [0.465, 7.384, 24.648], [8.273, 1.928, 15.18], [3.771, 6.162, 18.994], [7.998, 2.239, 20.358], [4.214, 4.229, 21.052], [0.63, 2.265, 20.365], [0.509, 5.628, 22.691], [7.959, 4.246, 16.314], [1.759, 5.632, 24.279], [7.014, 5.634, 24.28], [8.416, 7.086, 17.701], [2.665, 7.582, 15.119], [7.433, 0.386, 20.824], [9.596, 0.385, 23.175], [3.23, 9.137, 22.895], [2.906, 0.385, 24.71], [3.231, 5.636, 22.893], [0.505, 2.132, 22.693], [8.162, 0.383, 24.702], [4.347, 0.385, 23.186], [10.136, 5.448, 14.073], [7.142, 8.898, 20.948], [0.552, 9.017, 20.59], [3.18, 6.37, 16.723], [4.347, 3.887, 23.184], [7.738, 9.606, 14.879], [8.973, 3.957, 14.468], [6.857, 3.766, 20.685], [0.508, 9.129, 22.693], [8.479, 2.133, 22.886], [1.76, 2.134, 24.279], [2.905, 7.384, 24.708], [5.806, 5.46, 20.418], [2.157, 5.253, 15.067], [7.605, 6.95, 15.117], [9.268, 8.082, 20.887], [9.548, 3.501, 21.134], [7.377, 4.032, 13.334], [1.339, 7.111, 20.452], [6.836, 0.571, 10.614], [4.223, 7.543, 11.787], [7.224, 2.054, 18.424], [10.237, 0.435, 21.014], [1.589, 4.021, 20.224], [9.749, 0.675, 16.766], [4.526, 2.148, 18.96], [10.171, 2.605, 13.464], [2.256, 5.754, 12.248], [9.49, 0.321, 14.704], [4.085, 0.204, 15.605], [8.884, 9.059, 17.367], [9.457, 5.709, 19.671], [6.148, 1.668, 12.143], [1.286, 6.738, 13.816], [1.949, 3.314, 15.776]]}, "structure_after_r2SCAN": {"cell_angstrom": [10.5, 10.5, 30.0], "elements": "O O Si O O O O O O O Si O O O Si Si O O Si Si O O Si Si O O Si O Si Si O Si Si Si Si Si O Si Si O Si O Si O O O O O Si O O O O O O Si O O O O O O O Si O O Si O O O O O O Hf Hf Hf O O O Hf O O O O O Hf O O O Hf Hf Hf O O O Hf O O O O O Hf O O O O O O O Hf O O O O Hf O Hf O O Hf Hf O O O Hf O O O O O Hf O Hf Hf Hf Hf O Hf O O O Hf O Hf O O O O O O Po O O O O O Ra O O Po Po Po Ra O Po Po", "tags": "1010001011010010111101101000001110001111111110101111000010000010000101112211222121112211111212222121121221212212111112122111222222211112111222211111111111111111111111", "positions_angstrom": [[8.633, 8.665, 10.249], [10.096, 2.97, 6.214], [1.242, 10.15, 11.314], [10.276, 7.886, 8.337], [8.275, 9.634, 7.694], [0.673, 5.413, 7.456], [6.414, 6.644, 10.805], [6.567, 9.819, 5.549], [1.091, 6.178, 9.878], [4.488, 10.638, 17.787], [7.968, 6.648, 6.563], [4.027, 0.756, 13.546], [10.433, 0.871, 7.759], [6.603, 4.826, 8.555], [7.597, 8.087, 14.118], [10.237, 1.318, 6.204], [4.753, 3.27, 13.326], [0.955, 1.121, 11.881], [0.07, 2.483, 11.918], [5.618, 7.042, 12.214], [8.426, 7.992, 5.707], [3.691, 1.996, 11.252], [5.901, 4.277, 12.802], [3.906, 7.888, 8.113], [6.349, 8.186, 13.082], [9.047, 0.356, 5.58], [1.273, 0.52, 8.59], [5.052, 3.951, 6.733], [8.095, 9.594, 6.081], [8.754, 8.41, 8.646], [8.254, 4.69, 10.477], [4.073, 9.059, 11.02], [3.19, 2.658, 9.879], [2.573, 0.771, 6.05], [4.541, 2.48, 7.184], [5.128, 10.182, 6.214], [2.745, 9.758, 11.572], [4.638, 1.84, 12.556], [9.137, 8.933, 11.804], [8.817, 7.883, 12.998], [6.722, 5.146, 10.185], [5.336, 10.021, 11.02], [1.712, 5.043, 10.883], [2.861, 4.234, 10.044], [0.698, 3.839, 11.329], [2.347, 10.496, 7.485], [8.472, 10.372, 12.153], [4.578, 6.407, 7.964], [8.62, 3.244, 9.808], [9.306, 2.244, 10.914], [5.827, 4.194, 11.149], [7.352, 2.335, 9.404], [7.896, 7.128, 8.132], [5.435, 1.147, 6.896], [3.135, 2.264, 6.388], [9.962, 4.317, 7.176], [10.432, 3.252, 16.289], [4.354, 2.448, 8.791], [2.32, 7.533, 7.874], [6.473, 6.124, 6.206], [8.878, 5.3, 6.453], [1.109, 0.936, 5.369], [3.901, 8.6, 9.509], [0.96, 6.769, 8.35], [9.624, 3.639, 8.623], [4.681, 8.892, 7.099], [5.628, 5.337, 7.357], [1.883, 1.849, 9.314], [3.78, 10.468, 5.29], [0.251, 9.048, 11.972], [5.411, 5.774, 13.16], [0.896, 9.988, 9.738], [6.226, 5.235, 22.832], [7.481, 1.733, 24.414], [8.858, 2.239, 17.298], [4.381, 7.876, 19.46], [8.949, 5.238, 23.019], [6.227, 1.734, 22.832], [6.189, -0.015, 24.788], [2.936, 5.292, 20.878], [6.187, 6.99, 24.788], [0.83, 8.771, 18.385], [3.609, 8.049, 17.637], [4.181, 2.309, 16.013], [0.934, 3.486, 24.78], [10.065, 6.986, 23.307], [9.932, 2.137, 19.064], [10.082, 8.633, 15.68], [6.247, 8.523, 19.541], [7.119, 5.779, 16.849], [2.606, 9.976, 17.925], [7.483, 8.732, 24.414], [2.957, 9.157, 19.995], [3.701, 1.736, 23.028], [6.229, 8.731, 22.83], [10.064, 3.486, 23.306], [0.935, -0.015, 24.781], [7.688, 6.644, 21.212], [8.951, 8.735, 23.02], [2.058, 1.09, 18.983], [6.585, 5.467, 18.737], [4.813, 6.988, 23.318], [2.514, 4.181, 17.337], [8.63, 6.984, 24.837], [3.376, 3.486, 24.84], [4.651, 6.778, 21.212], [6.188, 3.488, 24.789], [5.152, 5.74, 16.415], [8.628, 3.486, 24.832], [2.226, 8.735, 24.414], [2.489, 0.022, 15.956], [0.934, 6.986, 24.781], [8.302, 1.787, 15.27], [3.584, 5.904, 19.043], [8.305, 1.947, 20.462], [4.647, 4.006, 21.136], [0.966, 1.919, 20.446], [0.977, 5.23, 22.824], [7.956, 4.04, 16.46], [2.227, 5.234, 24.412], [7.482, 5.236, 24.413], [8.913, 6.668, 17.569], [2.361, 7.315, 15.47], [7.83, 0.106, 21.018], [10.064, -0.013, 23.308], [3.699, 8.738, 23.028], [3.375, -0.014, 24.843], [3.699, 5.237, 23.026], [0.974, 1.734, 22.826], [8.63, -0.016, 24.835], [4.815, -0.013, 23.319], [10.102, 5.355, 14.398], [7.628, 8.635, 20.939], [0.966, 8.732, 20.541], [3.323, 6.11, 16.811], [4.815, 3.488, 23.317], [7.682, 9.574, 14.829], [8.951, 3.78, 14.593], [7.396, 3.639, 20.79], [0.976, 8.731, 22.826], [8.947, 1.735, 23.02], [2.228, 1.735, 24.412], [3.373, 6.986, 24.841], [6.33, 5.251, 20.72], [2.343, 4.94, 14.896], [7.46, 6.963, 15.216], [9.503, 8.257, 20.18], [9.951, 3.113, 21.257], [7.368, 4.076, 13.434], [1.486, 6.796, 20.781], [7.071, 0.619, 10.676], [4.208, 7.709, 11.868], [7.419, 1.909, 18.622], [10.738, 0.075, 21.135], [1.997, 3.66, 20.397], [9.668, 0.409, 16.859], [4.645, 2.699, 18.67], [10.149, 2.601, 13.455], [2.197, 5.742, 12.234], [9.452, 0.106, 14.834], [4.45, 0.397, 15.608], [9.414, 8.643, 17.594], [9.787, 5.378, 19.779], [6.25, 1.667, 12.162], [1.231, 6.525, 13.978], [1.955, 3.128, 15.737]]}, "run_times": ["melt and quench of 2 cells with the learned potential PET-MAD, 64 runs (166 atoms): 2,063 to 6,003 s each on 4 vCPUs (AMD EPYC, Intel Xeon).", "r²SCAN relaxation, 128 runs (166 atoms): 557 to 3,109 s each on 16 vCPUs (AMD EPYC, Intel Xeon).", "HSE06 single point, 4 runs (166 atoms): 847 to 1,569 s each on 16 vCPUs (AMD EPYC, Intel Xeon)."]}